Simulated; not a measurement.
{"formula": "Mn2HfS4", "space_group": "P4_122", "property": "magnetic ordering temperature, exchange couplings and magnons", "method": {"name": "r²SCAN linear response, with a classical Monte Carlo", "program": "The DFT code and UppASD 6.0.2"}, "notes": ["The spins are turned slightly, with all the electrons free to relax, and the energy is mapped on E = −Σ J e·e over pairs of unit vectors, so a positive J favours parallel spins.", "The Curie–Weiss temperature is much rougher than an ordering temperature, and can have the wrong sign where couplings compete.", "A coupling's neighbours are the number of such pairs that an atom of its first site has, on average.", "With the same couplings, quantum spins S would have mean-field and Curie–Weiss temperatures (S + 1)/S times as large as these classical ones.", "An element's sites are numbered as they come in the structure.", "The values leave out spin–orbit coupling.", "The remaining notes are on the crystal's structure and ground state.", "r²SCAN can choose the wrong magnetic order, or give one to a crystal that really has none."], "caution": "The crystal's structure or ground state is in some doubt; see the notes after the results.", "values": {"curie_temperature_K": 181, "mean_field_temperature_K": 297, "curie_weiss_temperature_K": -442, "model_keeps_the_order": true, "magnon_bandwidth_meV": 34, "mean_spins_with_what_they_induce_μB": {"Mn1": 4.89, "Mn2": 4.89}, "chief_couplings": [{"pair": "Mn1–Mn1", "distance_Å": 3.68, "neighbours": 2, "spins": "parallel", "J_meV": -7.1}, {"pair": "Mn1–Mn1", "distance_Å": 7.45, "neighbours": 2, "spins": "parallel", "J_meV": -2.0}, {"pair": "Mn1–Mn1", "distance_Å": 7.45, "neighbours": 2, "spins": "parallel", "J_meV": -0.2}, {"pair": "Mn1–Mn2", "distance_Å": 4.34, "neighbours": 4, "spins": "opposed", "J_meV": -15.8}, {"pair": "Mn1–Mn2", "distance_Å": 4.39, "neighbours": 2, "spins": "opposed", "J_meV": -14.5}, {"pair": "Mn2–Mn2", "distance_Å": 4.55, "neighbours": 4, "spins": "parallel", "J_meV": -0.6}, {"pair": "Mn2–Mn2", "distance_Å": 7.44, "neighbours": 2, "spins": "parallel", "J_meV": -1.7}, {"pair": "Mn2–Mn2", "distance_Å": 7.44, "neighbours": 8, "spins": "parallel", "J_meV": -1.0}, {"pair": "Mn2–Mn2", "distance_Å": 7.44, "neighbours": 2, "spins": "parallel", "J_meV": -0.4}]}, "structure": {"cell": {"a": 7.448, "c": 10.478}, "sites": [["Mn", "4a", 0, 0.2459, 0], ["Mn", "4c", 0.2496, 0.2496, 0.375], ["Hf", "4b", 0.5, 0.2361, 0], ["S", "8d", 0.0125, 0.2509, 0.7547], ["S", "8d", 0.2551, 0.4858, 0.9926]], "relaxed_in": "r²SCAN", "starting_structure": "a calculated one from the Alexandria database"}, "ground_state": {"method": "r²SCAN", "program": "dft", "energy_above_hull_meV_per_atom": 20, "magnetic_order": "ferrimagnetic"}, "notes_on_the_results": {"notes": ["In this calculation it is an insulator.", "All of one atom's couplings add up to: Mn1 +76.2, Mn2 +77.4 meV. In such a sum each counts as positive where it favours this order. The model fades them out between 7 and 14 Å, and each sum is of the faded ones, though the chief couplings are given whole. In the model, parallel spins lie 96 meV per spin above this order, with the structure held.", "In the model this order is stable against every small turn, so no spiral, canting or other order lies lower.", "The magnons are from linear spin-wave theory without anisotropy, and long waves travel at 12 km/s in the fastest direction and 9.0 in the slowest.", "The response is on a k-mesh of 64 points, with a smearing of 0.05 eV.", "For Cr, Mn, Fe and Ni, r²SCAN's couplings are usually too strong (judging by Alaei et al., arXiv:2504.15764). Classical spins order too low, which partly hides that in the temperature.", "The remaining notes are on the crystal's structure and ground state.", "Without a U, the gap in r²SCAN of a compound with moments on an open d shell can be several times too narrow."]}, "run_times": {"this_property": ["r²SCAN single point (28 atoms, 36 k-points, spin-polarised, light settings): 15 s on 16 vCPUs (Intel Xeon).", "r²SCAN single point with exchange couplings (28 atoms, 64 k-points, spin-polarised): 15 min on 16 vCPUs (Intel Xeon).", "UppASD, classical Heisenberg Monte Carlo temperature scan with the model's ground state and spin waves (8 spins and 648 couplings per cell, supercells of some thousands of spins): 3.1 min on 2 vCPUs (AMD EPYC).", "Together these used 4.1 vCPU-hours."]}}